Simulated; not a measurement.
{"fragment": "hfac", "formula": "C5HO2F6", "abbreviations": {"hfac": "hexafluoroacetylacetonate, C5HO2F6"}, "face": "Ir(100)", "about": "Part of a network of reactions for the thermal atomic layer deposition of Ir on itself. The slab was cut from the crystal at rev-vdW-DF2's lattice (a = 3.859 Å), and is 7.7 Å thick, with its lowest 60% of atoms held. In rev-vdW-DF2 its surface energy is 22% above that of the lowest face that was tried, (111). In rev-vdW-DF2's tests of this slab with Cl, CO and an adatom, a finer k-mesh than the energies' moved an energy of adsorption by up to 0.009 eV (0.5%), a wider cell (where the site was the same) by 0.02 eV (0.9%), and more held layers by 0.06 eV (3.3%), where the percentages are of those energies' mean size. This face is as it was cut. A real clean Ir(100) takes on a denser, nearly hexagonal top layer, which many adsorbates undo, and which wasn't calculated.", "method": "Plane-wave PAW DFT. rev-vdW-DF2 made the structures and vibrations, from starts that learned potentials proposed, and r²SCAN+rVV10, optB88-vdW and RPBE are single points on those structures. optB88-vdW is close kin to rev-vdW-DF2, so their agreement shows little, and RPBE has no dispersion, so it binds large fragments too weakly. A star marks what is adsorbed. Each fragment is alone in its cell on a clean face, where a film that grows is crowded and rough. Energies are electronic, with no zero-point energy unless they say so. The slab is Ir125, with its lowest 75 atoms held, in a cell of 1.86 nm² by 25 Å, with a dipole correction. Its k-mesh is 2×2 shifted for structures and 3×3 shifted for energies, which are extrapolated from a Gaussian smearing of 0.2 eV. Each energy had a search for lower electronic states. rev-vdW-DF2's also tested for a magnet, and the other methods have spin only where it found one. Free molecules and solids were relaxed in rev-vdW-DF2 too, in cells and meshes of their own, and each method has one cutoff for them and the slab. Atoms count as bonded within 1.22 times the sum of their covalent radii plus 0.1 Å, and hollows of different stacking aren't told apart. Wavenumbers are with the slab held still, so by the reduced mass the stretch of a bond to one of its atoms is too low, by up to about half where that atom is much the lighter.", "search": "The learned potential PET-MAD relaxed 112 starts, which were made by docking it at random sites. It then tried 96 changes to the lowest. Another learned potential relaxed 144 more starts. DFT relaxed 5 of the proposed structures.", "known_errors": ["Against 9 binding energies of H, O and small molecules on Ru, Rh and Ir, derived from measurements, the mean absolute error was 0.33 eV (29% of the mean size) in rev-vdW-DF2, 0.49 (43%) in r²SCAN+rVV10, 0.33 (29%) in optB88-vdW and 0.29 (25%) in RPBE. In rev-vdW-DF2, all of them were too strong. RPBE's error is mostly that of NH₃ and two alkanes, which it binds too weakly or not at all. In rev-vdW-DF2, 7 differences between them of over 0.2 eV (0.61 on average) were 25% off, and 100% had the right sign. So rev-vdW-DF2 missed our pass mark (0.2 eV and 25%, with differences under 50% off and 85% right in sign). Trends between faces are barely tested. No measured case had a halogen, a precursor or a large ligand, or was on Mo or a compound.", "A random 75 early fragments were searched again, about three times as hard and from another seed. In rev-vdW-DF2 that found a state over 0.1 eV lower (3% of a mean formation energy) in 6 of them, by at most 0.8 eV. The larger ones among them had had about 50 to 65 starts on PET-MAD, where later ones have 112."], "first_starts_that_became_something_else_on_PET-MAD": {"cyclo[C(CF3)(O)CHC(CF3)O]*": 1, "CF3C(O)CHC(CF)O* + 2 F*": 1, "CF2C(O)CHC(CF3)O* + F*": 1, "CF2C(O)CC(CF3)O* + F* + H*": 1}, "formation_energy_eV": {"reaction": "2 H2O(g) + 5 CH4(g) + 6 HF(g) → hfac* + 14.5 H2(g)", "rev-vdW-DF2": 7.82, "r²SCAN+rVV10": 8.08, "optB88-vdW": 7.58, "RPBE": 11.25, "range": "3.67 eV, 42% of their mean size (0.50 eV without RPBE)", "signs": "agree"}, "in_rev-vdW-DF2": {"bonded": "O to 1 Ir (×2); C to 1 Ir (×2); C to 2 Ir", "bonds_to_the_slab_Å": {"O1–Ir(s)": [2.0], "C2–Ir(s)": [2.13], "C3–Ir(s)": [2.36, 2.36], "C5–Ir(s)": [2.13], "O6–Ir(s)": [2.0]}, "own_bonds_Å": {"O1–C2": 1.35, "C2–C3": 1.48, "C3–C5": 1.48, "C5–O6": 1.35, "C5–C7": 1.54, "C7–F8": 1.35, "C7–F9": 1.35, "C7–F10": 1.35, "C2–C11": 1.54, "C11–F12": 1.35, "C11–F13": 1.35, "C11–F14": 1.35}, "bader_charge_e": -1.02, "bader_charges_e": {"O1": -0.93, "C2": 0.55, "C3": -0.14, "C5": 0.55, "O6": -0.93, "C7": 1.77, "F8": -0.64, "F9": -0.61, "F10": -0.63, "C11": 1.77, "F12": -0.64, "F13": -0.63, "F14": -0.61}, "work_function_eV": {"clean": 5.81, "with_it": 6.01}, "d_band_centre_of_the_bonded_atoms_when_clean_eV": -2.03, "largest_move_of_a_slab_atom_Å": 0.12, "wavenumbers_cm-1": "52 57 59 65 69 73 113 165 196 221 228 248 302 313 373 396 399 472 487 511 518 551 574 602 670 693 746 772 790 918 974 1003 1073 1092 1101 1102 1154 1163 1188 1197 1328 3085", "poses_and_their_eV_above_it_on_the_structures_mesh": [["O to 1 Ir (×2); C to 1 Ir (×2); C to 2 Ir", 0.0], ["O to 2 Ir (×2); C to 1 Ir (×3)", 0.33], ["O to 2 Ir; C to 1 Ir (×3); O to 1 Ir", 0.49]], "structure_Å": "O1 0.00 0.00 1.99; C2 0.06 1.35 2.05; C3 1.37 2.05 1.98; H4 1.37 3.04 2.44; C5 2.67 1.35 2.05; O6 2.74 0.00 1.99; C7 3.62 1.89 3.14; F8 3.63 3.24 3.18; F9 3.20 1.44 4.35; F10 4.89 1.46 2.96; C11 -0.88 1.89 3.14; F12 -0.89 3.24 3.19; F13 -2.15 1.47 2.96; F14 -0.47 1.44 4.35; Ir(s) -0.03 -0.58 0.07; Ir(s) -0.05 2.20 0.10; Ir(s) 2.79 2.20 0.10; Ir(s) 2.77 -0.58 0.07"}, "run_times": ["a search for a fragment's poses with the learned potential PET-MAD (139 atoms): 1,289 s on 16 vCPUs (AMD EPYC).", "relaxations with a learned potential, and not DFT (139 atoms): 32 s on one shared H100.", "rev-vdW-DF2 relaxation of a slab, 6 runs (125 to 139 atoms): 186 to 639 s each on 16 vCPUs (AMD EPYC, Intel Xeon).", "a run of the DFT code that needed more memory, 2 runs (125 to 139 atoms): 450 to 920 s each on 16 vCPUs (Intel Xeon).", "rev-vdW-DF2 single point on a slab, with a search for lower electronic states, 2 runs (125 to 139 atoms): 492 to 863 s each on 32 vCPUs (AMD EPYC, Intel Xeon).", "r²SCAN+rVV10 single point on a slab, with a search for lower electronic states, 2 runs (125 to 139 atoms): 405 to 600 s each on 16 vCPUs (AMD EPYC).", "optB88-vdW single point on a slab, with a search for lower electronic states, 2 runs (125 to 139 atoms): 155 to 197 s each on 16 vCPUs (AMD EPYC).", "RPBE single point on a slab, with a search for lower electronic states, 2 runs (125 to 139 atoms): 231 to 556 s each on 16 vCPUs (Intel Xeon).", "rev-vdW-DF2 single point on a slab, with a search for lower electronic states (125 atoms): 291 s on 16 vCPUs (Intel Xeon).", "rev-vdW-DF2 force constants of an adsorbate by finite differences in the DFT code, 3 runs (139 atoms): 1,687 to 2,238 s each on 16 vCPUs (AMD EPYC, Intel Xeon)."]}